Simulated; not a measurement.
{"formula": "Ta3In", "space_group": "P4/mmm", "property": "relaxed structure and formation energy", "method": {"name": "r²SCAN", "program": "dft", "known_error": "On alloys and other crystals with few anions or none in our tests, it missed measured formation enthalpies by 0.05 eV per atom and volumes by 1.5% on average. Its competing phases and elements may have used one too. Put on one zero, their energies agreed within 0.13 meV per atom in nine of ten, but about one magnetic run in fifty ended in another state."}, "notes": ["A learned potential took the relaxation's first steps, and DFT finished it. No distortion of lower symmetry was looked for, except any that an order of spins or orbitals brings, so the crystal may be unstable against one.", "The values with spin–orbit coupling rest on a further run, with no atom moved. All the others leave it out.", "The hull is built from a list of measured and predicted phases of these elements, in the same method. Most of those were relaxed by a learned potential and then loosely by DFT, which in a few left the potential's cell as it was.", "In our tests the cohesive energies of 22 transition metals missed by 0.4 eV per atom on average, and a compound carries its elements' errors in proportion.", "The states at the Fermi level are averaged over about 0.1 eV.", "A label such as Ta1 counts that element's sites, in the structure's order.", "The formation energy is relative to bcc Ta and tetragonal In."], "structure": {"cell": {"a": 3.431, "c": 6.355}, "sites": [["Ta", "1a", 0, 0, 0], ["Ta", "2h", 0.5, 0.5, 0.2307], ["In", "1b", 0, 0, 0.5]], "relaxed_in": "r²SCAN", "before_relaxation": {"source": "a calculated one from the Alexandria database", "space_group": "P4/mmm", "cell": {"a": 3.447, "c": 6.397}, "sites": [["Ta", "1a", 0, 0, 0], ["Ta", "2h", 0.5, 0.5, 0.2309], ["In", "1b", 0, 0, 0.5]]}}, "values": {"formation_energy_eV_per_atom": -0.002, "energy_above_hull_meV_per_atom": 6, "cohesive_energy_eV_per_atom": 6.57, "band_gap_eV": 0.0, "states_at_fermi_level_per_eV_per_atom": 0.49, "unenhanced_sommerfeld_coefficient_mJ_per_K2_per_mol_of_atoms": 1.16, "density_g_per_cm3": 14.6, "volume_Å3_per_atom": 18.7, "magnetic_order": "none", "formation_energy_with_spin_orbit_eV_per_atom": -0.008, "band_gap_with_spin_orbit_eV": 0.0, "states_at_fermi_level_with_spin_orbit_per_eV_per_atom": 0.53, "dimensions_of_bonding": 3, "is_polar": false, "nearest_neighbours_Å": {"Ta–Ta": 2.83, "Ta–In": 2.97}, "neighbours": {"Ta1": "12 Ta (8 at 2.83 and 4 at 3.43 Å) and 2 In at 3.18 Å", "Ta2": "10 Ta (5 at 2.83 to 2.93 and 5 at 3.42 to 3.43 Å) and 4 In at 2.97 Å", "In": "10 Ta (8 at 2.97 and 2 at 3.18 Å) and 4 In at 3.43 Å"}, "lowest_mixture_of_other_formulas": [{"formula": "Ta", "space_group": "P-42_1m", "share_of_atoms": 0.75, "formation_energy_eV_per_atom": -0.01, "lies_below_the_elements_reference": true, "structure_is_from": "the Materials Project"}, {"formula": "In", "share_of_atoms": 0.25}], "energy_above_that_mixture_meV_per_atom": 6}, "notes_on_the_results": {"notes": ["Learned potentials relaxed some other structures of this formula and put them higher, and DFT didn't calculate them, so one may still be lower. The nearest is in space group Pm-3n, and is estimated to lie about 45 meV per atom higher.", "The relaxed crystal is itself among the listed phases, one from Alexandria.", "No lower state came from starting with parallel spins."]}, "run_times": {"relaxation_and_ground_state": ["The learned potential PET-MAD, first guess at the structure, which DFT may not use (4 atoms): 9 s on 4 vCPUs (AMD EPYC).", "r²SCAN single point, 4 runs (4 atoms): from 6 s (128 k-points, spin-polarised) to 7 s (400 k-points, light settings) on 4 vCPUs (AMD EPYC), summing to 25 s.", "r²SCAN relaxation (4 atoms, 486 k-points, 6 steps): 8 s on 4 vCPUs (AMD EPYC).", "r²SCAN relaxation (4 atoms, 2,744 k-points, 6 steps): 11 s on 16 vCPUs (AMD EPYC).", "r²SCAN single point with band energies (4 atoms, 576 k-points, bands at 270 k-points): 7 s on 4 vCPUs (AMD EPYC).", "r²SCAN single point with density of states (4 atoms, 1,728 k-points): 11 s on 4 vCPUs (AMD EPYC).", "r²SCAN+SOC single point with density of states (4 atoms, 1,728 k-points): 9 s on 16 vCPUs (AMD EPYC).", "Together these used 9.3 vCPU-minutes."]}}